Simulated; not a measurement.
{"formula": "MnFePt6", "space_group": "P4/mmm", "property": "magnetic ground state among collinear orders", "method": {"name": "r²SCAN", "program": "dft", "known_error": "On metals of V to Ni other than oxides and halides in our tests, it told rightly whether a magnet has a net moment or is an antiferromagnet in 82 of 96, made strong magnets' net moments 14% too large on average, and gave moments to 13 of 22 that have no magnetic order. Its competing phases and elements may have used any of our builds. Put on one zero, their energies agreed within 0.13 meV per atom in nine of ten, but about one magnetic run in fifty ended in another state."}, "notes": ["The moments are spins alone, and a site's is that within a sphere whose radius is about 0.4 of its atom's shortest bond.", "A label such as Pt1 counts that element's sites, in the structure's order.", "The values with spin–orbit coupling rest on a further run, with no atom moved and the spins started along c. All the others leave it out.", "The polarisation is averaged over about 0.1 eV.", "Moments that are too large can reverse the polarisation's sign, as they do in iron.", "In our tests r²SCAN made most magnetic metals' net moments too large, a few by over half. A weak moment can be several times too large, and even a large one may not be real."], "caution": "Some of these results are doubtful; see the notes after them.", "structure": {"cell": {"a": 3.896, "c": 7.818}, "sites": [["Mn", "1a", 0, 0, 0], ["Fe", "1b", 0, 0, 0.5], ["Pt", "1c", 0.5, 0.5, 0], ["Pt", "1d", 0.5, 0.5, 0.5], ["Pt", "4i", 0, 0.5, 0.2539]], "relaxed_in": "r²SCAN", "starting_structure": "a calculated one from the Alexandria database"}, "values": {"magnetic_order": "ferromagnetic", "kind_of_order_is_decided_in_this_method": true, "net_moment_μB_per_formula_unit": 9.55, "magnetisation_T": 0.94, "site_moments_μB": {"Mn": 4.1, "Fe": 3.57, "Pt1": 0.32, "Pt2": 0.37, "Pt3": 0.35}, "spin_polarisation_at_fermi_level_percent": 8, "with_spin_orbit": {"sizes_of_spin_moments_μB": {"Mn": 4.09, "Fe": 3.56, "Pt": 0.34}, "net_spin_moment_μB_per_formula_unit": 9.45}, "without_it_on_the_same_k_points": {"sizes_of_spin_moments_μB": {"Mn": 4.1, "Fe": 3.57, "Pt": 0.35}, "net_spin_moment_μB_per_formula_unit": 9.58}, "list_of_orders": [{"order": "parallel spins", "energy_meV_per_magnetic_atom": 0}, {"order": "spins opposed in all of the Mn–Mn pairs at 3.90 Å and none of the Fe–Mn pairs at 3.90 Å", "energy_meV_per_magnetic_atom": 28}, {"order": "Fe opposed to Mn (spins opposed in none of the Mn–Mn pairs at 3.90 Å and all of the Fe–Mn pairs at 3.90 Å)", "energy_meV_per_magnetic_atom": 41}]}, "ground_state": {"method": "r²SCAN", "program": "dft", "energy_above_hull_meV_per_atom": 0}, "notes_on_the_results": {"notes": ["By their coarse meshes of k-points, the list's energies can be several meV off.", "This is the lowest state found from 13 collinear starts. The list's distances and energies, per Mn or Fe atom, are from rougher runs with fewer k-points, on the structure relaxed from parallel spins. With the two compared states relaxed and with the full k-points, the best other state lies 25 meV per Mn or Fe atom higher. The list leaves out further states, from +43 up."]}}